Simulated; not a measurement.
{"formula": "Ba2Mn(AsO4)2", "space_group": "P2_1/c", "property": "effective masses", "method": {"name": "r²SCAN+U without spin–orbit coupling or phonons, as the bare bands' conductivity masses, averaged over each edge's carriers at 300 K", "program": "The DFT code and BoltzTraP2 26.3.1"}, "notes": ["A carrier's mass is the harmonic mean over directions.", "The distance to the next band is the least at one k-point, among the states within 0.1 eV of the edge.", "The moments are held in their order, which a real crystal may have lost at 300 K. Another order, even of nearly the same energy, can halve or double a heavy mass.", "Values are capped at 50 mₑ. A heavier mass is only rough, and the interpolation's noise can make it far too light.", "These masses can depend strongly on the U, and with the same U two codes differed by a quarter in one of our tests. Real carriers in such a crystal may hop as small polarons, which are left out.", "The remaining notes are on the crystal's structure and ground state.", "In our tests on oxides of divalent Mn or Ni, the gap in r²SCAN with a U was mostly too narrow, by up to 1.8 eV.", "r²SCAN+U can choose the wrong magnetic order, or give one to a crystal that really has none."], "caution": "Some of these results are doubtful; see the notes after them.", "values": {"electron_mass_mₑ": 0.46, "electron_masses_by_direction_mₑ": {"at 12° from [10−1]": 0.43, "at 27° from the normal to the bc plane": 0.46, "along b": 0.48}, "electron_density_of_states_mass_mₑ": 0.45, "effective_density_of_conduction_states_at_300_K_per_cm3": 7.6e+18, "distance_to_the_next_conduction_band_of_its_spin_eV": 0.51, "hole_mass_mₑ": "over 50", "hole_masses_by_direction_mₑ": {"at 20° from a": "over 50", "at 20° from [101]": "over 50", "along b": "over 50"}, "hole_density_of_states_mass_mₑ": 17, "effective_density_of_valence_states_at_300_K_per_cm3": 1.7e+21, "distance_to_the_next_valence_band_of_its_spin_eV": 0.0}, "structure": {"cell": {"a": 5.5, "b": 9.219, "c": 17.485, "beta": 107.91}, "sites": [["Ba", "4e", 0.0285, 0.1637, 0.2683], ["Ba", "4e", 0.1886, 0.6983, 0.9796], ["Mn", "4e", 0.4085, 0.0173, 0.1379], ["As", "4e", 0.1793, 0.0925, 0.9237], ["As", "4e", 0.4214, 0.1045, 0.6626], ["O", "4e", 0.1207, 0.6463, 0.6296], ["O", "4e", 0.2093, 0.103, 0.0217], ["O", "4e", 0.2446, 0.0346, 0.5736], ["O", "4e", 0.2357, 0.5731, 0.3898], ["O", "4e", 0.265, 0.6079, 0.8317], ["O", "4e", 0.3059, 0.2278, 0.1719], ["O", "4e", 0.3793, 0.0037, 0.7387], ["O", "4e", 0.3903, 0.2025, 0.8992]], "relaxed_in": "r²SCAN+U (U = 1.7 eV on Mn)", "starting_structure": "a calculated one from the Materials Project"}, "ground_state": {"method": "r²SCAN+U", "program": "dft", "energy_above_hull_meV_per_atom": 5, "magnetic_order": "antiferromagnetic"}, "notes_on_the_results": {"notes": ["Holes: 160 mₑ at 20° from a, 280 at 20° from [101] and 300 along b, with a harmonic mean of 230. Their density-of-states mass, with all bands and valleys, is 16.7 mₑ. Two bands of one spin meet at the edge.", "The magnetic cell is twice as large as the crystal's primitive cell. That folds the bands, so the next band can be the same one, brought from another wavevector."], "on_the_method": {"known_error": "We have no test on magnets or on bands as narrow as its holes', whose masses depend strongly on the functional and the U, and whose real carriers often hop as small polarons."}}, "run_times": {"this_property": ["r²SCAN+U single point with band energies, 11 runs (104 atoms, 24 k-points, spin-polarised): from 1.7 min (bands at 1 k-point) to 15 min (bands at 143 k-points) on 16 vCPUs, summing to 99 min.", "BoltzTraP2, band interpolation and Boltzmann transport (104 atoms, 20 bands, 277 irreducible k-points): 9 s on 4 vCPUs (AMD EPYC).", "Together these used 27 vCPU-hours."]}}